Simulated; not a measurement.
{"formula": "RbTl2Zn2F7", "space_group": "I4/mmm", "property": "relaxed structure and formation energy", "method": {"name": "r²SCAN", "program": "our DFT code", "known_error": "On oxides and halides in our tests, it missed measured formation enthalpies by 0.07 eV per atom and volumes by 1% on average. Its competing phases and elements may have used any of our builds. Put on one zero, their energies agreed within 0.13 meV per atom in nine of ten, but about one magnetic run in fifty ended in another state."}, "notes": ["A learned potential took the relaxation's first steps, and DFT finished it. No distortion of lower symmetry was looked for, except any that an order of spins or orbitals brings, so the crystal may be unstable against one.", "The values with spin–orbit coupling rest on a further run, with no atom moved. All the others leave it out. In our tests on six compounds, our DFT code and VASP differed by 0.01 eV per atom on average in the coupling's effect on the formation energy.", "The hull is built from a list of measured and predicted phases of these elements, in the same method. Most of those were relaxed by a learned potential and then loosely by DFT, which in a few left the potential's cell as it was.", "Without spin–orbit coupling, which lowers free atoms of Tl, Pb, Bi and Po, the cohesive energy is too high.", "A label such as F1 counts that element's sites, in the structure's order.", "The formation energy is relative to bcc Rb, hcp Tl, hcp Zn and F₂ molecules.", "Our list of phases has no other structure of this formula, so none was compared.", "Without spin–orbit coupling, the gap in r²SCAN of a halide of Tl or Pb is typically about 10% too narrow.", "With spin–orbit coupling a gap in r²SCAN is usually too narrow, so it needn't be nearer the real one than the gap without."], "structure": {"cell": {"a": 4.105, "c": 22.164}, "sites": [["Rb", "2a", 0, 0, 0], ["Tl", "4e", 0, 0, 0.1857], ["Zn", "4e", 0, 0, 0.4071], ["F", "2b", 0, 0, 0.5], ["F", "4e", 0, 0, 0.3174], ["F", "8g", 0, 0.5, 0.0926]], "relaxed_in": "r²SCAN", "before_relaxation": {"source": "a calculated one, made by putting other elements into a structure from the Materials Project or the Crystallography Open Database and relaxing it with the learned potential PET-OMat", "space_group": "I4/mmm", "cell": {"a": 4.199, "c": 22.522}, "sites": [["Rb", "2a", 0, 0, 0], ["Tl", "4e", 0, 0, 0.185], ["Zn", "4e", 0, 0, 0.4069], ["F", "2b", 0, 0, 0.5], ["F", "4e", 0, 0, 0.317], ["F", "8g", 0, 0.5, 0.0926]]}}, "values": {"formation_energy_eV_per_atom": -2.469, "energy_above_hull_meV_per_atom": 0, "cohesive_energy_eV_per_atom": 3.64, "band_gap_eV": 4.42, "gap_is_direct": false, "least_direct_gap_eV": 4.44, "density_g_per_cm3": 6.74, "volume_Å3_per_atom": 15.56, "magnetic_order": "none", "formation_energy_with_spin_orbit_eV_per_atom": -2.437, "band_gap_with_spin_orbit_eV": 4.19, "least_direct_gap_with_spin_orbit_eV": 4.2, "dimensions_of_bonding": 3, "is_polar": false, "nearest_neighbours_Å": {"Zn–F": 1.99, "Rb–F": 2.9, "Tl–F": 2.9}, "neighbours": {"Rb": "12 F at 2.90 Å [RbF₁₂ cuboctahedron]", "Tl": "9 F (4 at 2.90, 4 at 2.91 and 1 at 2.92 Å)", "Zn": "6 F (1 at 1.99, 4 at 2.05 and 1 at 2.06 Å) [ZnF₆ octahedron]", "F1": "2 Zn at 2.06 Å (180° apart) and 4 Rb at 2.90 Å", "F2": "1 Zn at 1.99 Å and 5 Tl (4 at 2.90 and 1 at 2.92 Å)", "F3": "2 Zn at 2.05 Å (180° apart), 2 Rb at 2.90 Å and 2 Tl at 2.91 Å"}, "shortest_distances_of_other_pairs_Å": {"Tl–Zn": 3.56, "Rb–Zn": 3.56}, "lowest_mixture_of_other_formulas": [{"formula": "Tl2ZnF4", "space_group": "I4/mmm", "share_of_atoms": 0.583, "formation_energy_eV_per_atom": -2.221, "structure_is_from": "OQMD"}, {"formula": "RbZnF3", "space_group": "Pm-3m", "share_of_atoms": 0.417, "formation_energy_eV_per_atom": -2.817, "structure_is_by_analogy": true}], "energy_above_that_mixture_meV_per_atom": 0}, "notes_on_the_results": {"notes": ["Through its 9 F, Tl shares faces with 4 Tl and 4 Zn, edges with 4 Tl, and corners with 4 Tl and 1 Zn. Through its 6 F, Zn shares faces with 4 Tl, and corners with 1 Tl and 5 Zn (Zn–F–Zn 180°). That count leaves out Rb.", "No moments survive from a start with parallel spins.", "The band gap is indirect, from a point near k = (0.49, 0, 0.05) to a point near k = (0.46, 0, 0.96). At their nearest, the two edges' k-points lie 0.09 Å⁻¹ apart. The least direct gap lies at a point near k = (0.46, 0, 0.27). Here k is in the reciprocal axes of the conventional cell."]}, "run_times": {"relaxation_and_ground_state": ["The learned potential PET-MAD, first guess at the structure, which DFT may not use (12 atoms): 15 s on 4 vCPUs (AMD EPYC).", "Our DFT code, r²SCAN single point, 2 runs (12 atoms, 49 k-points): 7 s and 11 s (spin-polarised) on 4 vCPUs (Intel Xeon).", "Our DFT code, r²SCAN relaxation (12 atoms, 49 k-points, 6 steps): 14 s on 4 vCPUs (Intel Xeon).", "Our DFT code, r²SCAN relaxation (12 atoms, 243 k-points, 2 steps): 7 s on 16 vCPUs (Intel Xeon).", "Our DFT code, r²SCAN single point with band energies, 4 runs (12 atoms, 49 k-points): from 10 s (bands at 24 k-points) to 15 s (bands at 53 k-points) on 4 vCPUs (Intel Xeon), summing to 51 s.", "Our DFT code, r²SCAN+SOC single point with band energies, 2 runs (12 atoms, 49 k-points): 6 s (bands at 12 k-points) and 16 s (with a search for the band edges over many further k-points) on 16 vCPUs (Intel Xeon).", "Together these used 14 vCPU-minutes."]}}